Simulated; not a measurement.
{"formula": "TlMnCrCl6", "space_group": "P312", "property": "band gap", "method": {"name": "HSE06, without phonons or spin–orbit coupling, but for the values that name the coupling", "program": "dft", "known_error": "In our tests on 44 magnetic insulators of 3d metals, HSE06 missed the measured gap, mostly an edge of absorption, by 0.7 eV on average, and was usually too wide."}, "notes": ["The least direct gap is taken within one spin.", "HSE06's band edges were sought on its k-mesh, at points where the ground state's bands lie at or near their edges, and where its own levels pointed to a narrower gap. So a place that symmetry doesn't fix is usually taken from those bands, and is only rough.", "Excitations within a partly filled d shell can absorb light far below this gap.", "That is with the moments along c, and is only an estimate, since a magnet's band edges may be other states in the two methods.", "Coordinates of k are in the reciprocal axes of the conventional cell.", "The remaining notes are on the crystal's structure and ground state.", "r²SCAN+U+rVV10 can choose the wrong magnetic order, or give one to a crystal that really has none."], "caution": "The crystal's structure or ground state is in some doubt; see the notes after the results.", "structure": {"cell": {"a": 6.355, "c": 6.947}, "sites": [["Tl", "1a", 0, 0, 0], ["Mn", "1d", "1/3", "2/3", 0.5], ["Cr", "1f", "2/3", "1/3", 0.5], ["Cl", "6l", 0.3771, 0.0199, 0.3018]], "relaxed_in": "r²SCAN+U+rVV10 (U = 1.7 eV on Mn and 1 eV on Cr)", "starting_structure": "a calculated one from the Alexandria database"}, "values": {"band_gap_eV": 2.74, "gap_type": "indirect", "valence_top_at": "near k = (0.32, 0.32, 0.18)", "conduction_bottom_at": "near k = (0.33, 0.33, 0.39)", "least_direct_gap_eV": 2.8, "least_direct_gap_at": "near k = (0.34, 0.33, 0.28)", "band_gap_with_spin_orbit_eV": 2.7, "sizes_of_the_largest_moments_within_atomic_spheres_μB": {"Mn": 4.5, "Cr": 2.78}}, "ground_state": {"method": "r²SCAN+U+rVV10", "program": "dft", "energy_above_hull_meV_per_atom": 35, "band_gap_eV": 1.81, "band_gap_with_spin_orbit_eV": 1.77, "magnetic_order": "ferromagnetic", "kind_of_order_is_decided_in_this_method": false}, "notes_on_the_results": {"notes": ["At their nearest, the two edges' k-points lie 0.19 Å⁻¹ apart.", "Both edges belong to the majority spin.", "The gap with spin–orbit coupling is HSE06's, less the 0.04 eV that the coupling takes from the gap in r²SCAN+U+rVV10 on this structure.", "The remaining notes are on the crystal's structure and ground state.", "The magnetic order is undecided, since the lowest states are too close to rank with confidence.", "The gap depends on the order: in r²SCAN+U+rVV10 and on the same k-points, another state, with opposed spins and no net moment, has a gap that is 0.22 eV wider."]}, "run_times": {"this_property": ["HSE06 single point with band energies (9 atoms, 48 k-points, bands at 6 k-points, spin-polarised): 87 s on 16 vCPUs (Intel Xeon)."]}}